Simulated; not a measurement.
{"formula": "Y5Cu3", "space_group": "P-1", "property": "magnetic ground state among collinear orders", "method": {"name": "r²SCAN", "program": "dft", "known_error": "On metals with no moment on V to Ni or in an f shell in our tests, it told rightly whether a magnet has a net moment or is an antiferromagnet in 4 of 7, gave moments to 7 of 18 that have no magnetic order, and made weak magnets' moments several times too large. Its competing phases and elements may have used any of our builds. Put on one zero, their energies agreed within 0.13 meV per atom in nine of ten, but about one magnetic run in fifty ended in another state."}, "notes": ["The moments are spins alone, and a site's is that within a sphere whose radius is about 0.4 of its atom's shortest bond.", "A label such as Y3 counts that element's sites, in the structure's order.", "r²SCAN can give a metal moments that are too large, or that the real one lacks, and can choose the wrong order."], "caution": "Some of these results are doubtful; see the notes after them.", "structure": {"cell": {"a": 6.517, "b": 7.148, "c": 9.027, "alpha": 88.69, "beta": 75.38, "gamma": 80.03}, "sites": [["Y", "2i", 0.009, 0.1771, 0.1595], ["Y", "2i", 0.1207, 0.3269, 0.7322], ["Y", "2i", 0.2784, 0.9429, 0.454], ["Y", "2i", 0.4159, 0.4026, 0.3374], ["Y", "2i", 0.443, 0.7662, 0.0488], ["Cu", "2i", 0.0425, 0.6529, 0.5426], ["Cu", "2i", 0.1895, 0.5054, 0.9998], ["Cu", "2i", 0.3835, 0.9808, 0.7875]], "relaxed_in": "r²SCAN", "starting_structure": "a calculated one from the Alexandria database"}, "values": {"magnetic_order": "ferromagnetic", "kind_of_order_is_decided_in_this_method": true, "net_moment_μB_per_formula_unit": 0.46, "magnetisation_T": 0.027, "site_moments_μB": {"Y3": 0.12, "Y4": 0.05, "Y5": -0.06}, "spin_polarisation_at_fermi_level_percent": -12, "list_of_orders": [{"order": "parallel spins", "energy_meV_per_magnetic_atom": 0}, {"order": "no moments", "energy_meV_per_magnetic_atom": 29}]}, "ground_state": {"method": "r²SCAN", "program": "dft", "energy_above_hull_meV_per_atom": 50}, "notes_on_the_results": {"notes": ["By their coarse meshes of k-points, the list's energies can be several meV off.", "The polarisation is averaged over about 0.1 eV, and is negative since it favours the minority spin.", "Another structure of this formula, one from Alexandria in space group P4/mmm, lies 9 meV per atom below the crystal.", "This is the lowest state found from ten collinear starts. The list's distances and energies, per magnetic atom, are from rougher runs with fewer k-points, on the structure relaxed from parallel spins. With the two compared states relaxed and with the full k-points, the best other state lies 21 meV per magnetic atom higher. Most of the moment lies outside the spheres of the atoms that count as magnetic, so these energies aren't couplings between those atoms' spins. The atoms that count as magnetic here are 1/5 of the Y."]}}